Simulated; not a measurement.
{"material": "amorphous W₅₀Ir₄₀Ta₁₀", "nominal_atomic_percent": {"Ir": 40.0, "Ta": 10.0, "W": 50.0}, "how_its_cells_were_made": "The learned potential PET-MAD-S 1.6 cooled 6 melts of about 100 atoms (starting temperature 2900 to 3400 K) at 24 to 220 K/ps, with its pressure corrected to DFT's, to 45% of their starting temperature, and then to 300 K in a few ps. VASP, in r²SCAN at one k-point, without spin, then relaxed each glass's atoms and volume at 0 K. So fast a quench leaves more disorder than a real glass has, and the composition may really crystallise or unmix.", "cell": "Number 4 of 5. One cell's values scatter about the glass's.", "atoms_in_the_cell": {"Ir": 40, "Ta": 10, "W": 50}, "structure": {"method": "A learned potential's quench, relaxed in r²SCAN by VASP.", "cubic_cell_side_angstrom": 11.686, "positions_angstrom": {"Ir": [[2.29, 0.65, 9.22], [2.54, 11.43, 0.23], [10.27, 9.84, 3.22], [5.29, 5.06, 1.78], [3.71, 3.91, 11.12], [7.2, 8.34, 8.17], [0.06, 8.7, 7.01], [1.82, 4.27, 9.17], [6.1, 0.16, 9.31], [6.86, 3.77, 5.35], [0.35, 2.82, 1.86], [7.94, 10.55, 4.38], [6.15, 2.93, 9.79], [10.09, 4.69, 1.65], [7.97, 5.25, 8.96], [0.7, 7.56, 0.52], [1.04, 5.57, 4.92], [4.44, 7.58, 3.52], [5.22, 2.82, 3.39], [11.02, 0.78, 3.38], [11.58, 0.42, 0.59], [8.81, 2.66, 9.19], [2.08, 1.56, 6.83], [8.1, 8.13, 3.36], [1.15, 6.25, 7.53], [4.6, 0.06, 7.07], [10.1, 8.9, 10.86], [1.76, 7.82, 3.17], [5.79, 0.4, 4.6], [5.03, 7.91, 9.84], [7.64, 8.95, 0.88], [2.45, 8.43, 8.63], [4.12, 9.8, 5.01], [7.2, 0.72, 2.38], [1.86, 0.71, 2.6], [2.69, 6.41, 10.62], [10.56, 2.88, 11.2], [4.92, 6.19, 5.96], [9.48, 9.91, 8.24], [2.91, 4.31, 6.53]], "Ta": [[3.8, 6.14, 8.29], [5.74, 5.48, 10.67], [8.46, 1.47, 4.71], [0.65, 10.21, 10.38], [9.18, 3.58, 6.68], [3.58, 4.97, 3.96], [6.7, 1.81, 7.28], [10.12, 7.68, 1.68], [2.59, 7.7, 5.78], [5.27, 7.77, 0.97]], "W": [[5.83, 4.43, 7.69], [4.46, 1.25, 11.06], [5.38, 10.52, 0.19], [3.14, 0.49, 4.7], [9.36, 2.05, 1.72], [10.05, 0.2, 10.26], [10.59, 3.45, 4.1], [3.81, 2.69, 8.59], [3.91, 10.53, 9.53], [9.04, 11.04, 1.24], [6.11, 2.74, 0.86], [9.64, 7.27, 8.49], [9.04, 8.49, 5.95], [10.28, 10.76, 5.66], [11.53, 2.14, 8.78], [1.13, 10.32, 4.53], [0.07, 11.38, 7.86], [6.36, 8.34, 5.3], [3.04, 8.84, 11.48], [2.98, 6.21, 1.43], [4.91, 9.07, 7.42], [10.76, 4.68, 9.04], [3.04, 3.11, 1.74], [7.23, 10.68, 6.8], [10.44, 5.99, 6.34], [8.12, 4.13, 11.5], [0.83, 5.36, 2.47], [7.69, 6.13, 6.46], [9.2, 0.78, 7.56], [2.33, 10.46, 6.99], [1.57, 2.82, 4.32], [7.73, 1.13, 11.21], [7.75, 3.78, 2.83], [7.67, 7.36, 10.59], [11.31, 7.88, 4.51], [6.66, 6.02, 3.87], [0.41, 3.79, 6.76], [4.48, 2.56, 5.79], [5.93, 9.88, 2.87], [1.52, 2.18, 11.06], [0.67, 9.9, 1.74], [3.3, 9.87, 2.37], [9.42, 5.88, 3.96], [7.82, 10.27, 10.23], [11.25, 1.47, 5.91], [0.33, 7.35, 9.68], [4.51, 0.68, 2.06], [10.06, 6.05, 11.1], [0.79, 4.77, 11.54], [7.71, 6.19, 1.35]]}}, "density": {"method": "The volume that VASP's r²SCAN gave after the learned potential's quench.", "known_error": "Against 31 measured amorphous metals it was 3% high on average, and its root-mean-square error in a change was 9%.", "g_per_cm3": 19.4}, "resistivity": {"method": "Calculated by the Kubo–Greenwood formula, in r²SCAN without spin, by our plane-wave PAW DFT code, at 500 eV on a shifted 3×3×3 mesh. The formula's delta function is broadened to a half-width of 0.1 eV at 1/e of its height. The conductivity is averaged over the axes. The structure is VASP's relaxed one, with no thermal motion, so the temperature enters only by the Fermi function. Spin–orbit coupling, localisation beyond the cell, and a real sample's impurities, voids and surfaces are left out.", "known_error": "It narrowly missed our bar on 93 measured amorphous metals with under 40% of Mn, Fe and Co. It was about 10% low on average, and the root-mean-square error of the logarithm was 26% (32% among films), against 53% for one constant. By a split made afterwards, the 71 that are based on transition metals give 21% against 28%, with 83% of clearly different pairs in the right order, where our bar is 85%. All ten that measure over 300 µΩ cm came out at 0.4 to 0.7 of that. Only one of the 93 held nitrogen, and none was a boride or phosphide of an early transition metal.", "at_300_k_microohm_cm": 166.0, "at_other_broadenings_microohm_cm": {"0.05 eV": 163.0, "0.2 eV": 155.0, "0.4 eV": 144.0}, "notes_on_the_results": {"cautions": ["Among the checked alloys that were calculated at 100 to 200 µΩ cm, one constant did as well as this method (22%), so a small difference from another such alloy may not be real."]}}, "density_of_states": {"method": "Our sums over the same levels, in r²SCAN without spin, by our plane-wave PAW DFT code, each broadened by exp(−x²/s²) with s = 0.15 eV, and counting both spins.", "known_error": "It wasn't checked against measurements. A measured Sommerfeld coefficient is larger than the bare one, by the electrons' coupling to vibrations and spins.", "at_the_fermi_level_per_ev_and_atom": 0.67}, "run_times": ["r²SCAN ground state and Kubo–Greenwood sums in our DFT code (100 atoms): 398 s on 16 vCPUs (AMD EPYC)."]}